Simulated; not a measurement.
{"formula": "ScRhPtGa", "space_group": "I-4m2", "property": "optical response and colour of a metal", "method": {"name": "r²SCAN", "program": "dft", "known_error": "In our tests on 21 metals, its reflectance near 633 nm missed the measured one by 4 percentage points in the median, but by 19 to 28 in copper, TiN and AuAl₂, and in an earlier test by 38 in VN."}, "notes": ["The spectrum is that of independent particles, without local fields or spin–orbit coupling. The free electrons' damping isn't calculated, but taken as 0.1 eV. The transitions between bands are smeared by 0.1 eV, and their lifetimes, which would smooth peaks and dips, are left out.", "A reflectance is a flat surface's at normal incidence, and the colour is that of its mirror reflection in daylight. They and ε are means over polarisations. The film is free-standing and has that mean ε, and the sunlight is AM1.5G. The sphere is far smaller than the wavelength, and a value for a range is a mean over photon energy.", "The lowest plasmon is taken as the first energy at which ε₁ rises through zero with an ε₂ under 2, or under 5 if that zero is sharp. The strongest peak of energy loss can lie far higher. Over 8 eV ε₁ often grazes zero, so the plasmon can be many eV wide, and another zero could have counted. Its energy hasn't been tested against measurement."], "values": {"unscreened_plasma_energy_of_free_electrons_eV": 5.32, "least_unscreened_plasma_energy_over_polarisations_eV": 2.62, "polarisation_of_plasmon_and_onset": "along c", "lowest_plasmon_eV": 14.04, "interband_onset_eV": null, "reflectance_percent": {"450 nm": 48, "550 nm": 53, "633 nm": 55, "650 nm": 56}, "permittivity_at_633_nm": {"ε1": 4.5, "ε2": 19}, "interband_ε2": {"0.5 eV": 21, "0.75 eV": 18, "1 eV": 17, "1.25 eV": 16, "1.5 eV": 19, "2 eV": 19, "3 eV": 12, "5 eV": 11}, "colour_CIELAB": {"L*": 78, "a*": 1, "b*": 6, "C*": 6}, "sunlight_absorbed_by_an_opaque_piece_percent": 43, "daylight_through_a_10_nm_film_percent": 24, "width_of_hyperbolic_range_eV": 0.0, "absorption_of_a_small_sphere_in_water_um2_per_um3": {"400 to 700 nm": 17, "700 to 1350 nm": 3.9}, "mean_interband_ε2_from_800_to_2500_nm": 18}, "structure": {"cell": {"a": 4.168, "c": 7.072}, "sites": [["Sc", "2a", 0, 0, 0], ["Rh", "2c", 0, 0.5, 0.25], ["Pt", "2d", 0, 0.5, 0.75], ["Ga", "2b", 0, 0, 0.5]], "relaxed_in": "r²SCAN", "starting_structure": "a calculated one from the Alexandria database"}, "ground_state": {"method": "r²SCAN", "program": "dft", "energy_above_hull_meV_per_atom": 31, "magnetic_order": "none"}, "notes_on_the_results": {"notes": ["The free electrons' plasma energy is 5.32 eV (2.6 across c and 8.4 along c). The plasmon is given for light polarised along c, where the crystal conducts best. That polarisation's ε₁ first rises through zero at 2.81 eV, but with an ε₂ of 7.8 that is too damped to count as a plasmon. The lowest zero that is sharp, or has little loss, is the plasmon at 14.04 eV.", "Up to 8 eV, the mean ε₂ of the transitions between bands has a local peak of 21 at 1.6 eV. For light polarised along c, the ε₂ of the transitions between bands is already over 1 at 0.3 eV, the lowest energy that is looked at, so no onset is given. A clear window, in which it stays under 1 just above the plasmon, is looked for only where the plasmon lies under 5 eV.", "At 633 nm, by axis, ε is 11 + 23i across c and −7.7 + 9.2i along c. Depending on the polarisation, it reflects 51% across c and 63% along c, a contrast of 12 points.", "The absorption of a small sphere of it in water has no strong, clear peak between 0.5 and 5 eV, but rises to 42 μm² per μm³ by 5 eV. The sphere's plasmon needs ε₁ near −3.5 and a small ε₂.", "From 0.44 eV to 2.81 eV, ε₁ is negative for one polarisation and positive for another, and that is the widest of several such stretches. But to count as hyperbolic it has to be larger in size than ε₂ in both, and no such range is 0.05 eV wide. Within that stretch it comes nearest at 1.28 eV, where ε is 16 + 21i across c and −26 + 11i along c."]}, "run_times": {"this_property": ["r²SCAN single point with independent-particle optics (4 atoms, 972 k-points, 486-point k-mesh for the optics, 66 bands, k·p interpolation between the k-points): 35 s on 4 vCPUs (AMD EPYC)."]}}